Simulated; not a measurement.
{"material": "amorphous La₅₃Si₄₇ oxynitride with 18% N", "family": "amorphous high-κ oxides", "design": {"base": "La", "second": "Si", "second_percent": 47, "third": null, "third_percent": 0, "fourth": null, "fourth_percent": 0, "nitrogen": 18}, "nominal_atomic_percent": {"La": 20.45, "N": 11.05, "O": 50.36, "Si": 18.13}, "method": "One cell of this glass, which learned potentials quenched from the melt and DFT then relaxed. One cell's values scatter about the glass's. Springs kept the hot anions from pairing. So fast a quench leaves more disorder than a real glass has, and the composition may really crystallise or unmix. VASP then calculated the cells in r²SCAN+rVV10 at one k-point, without spin. A cell counts as relaxed if no force is over 0.15 eV/Å. A learned potential proposes how the ions follow a strain or a field, and directions in which it slides are pinned. That can leave one cell's modulus a fifth too high. The moduli are Voigt's averages, an upper bound. Neighbours are counted within 1.32 times the cation's usual distance to its three nearest anions, and their means are over the cations. The mean bond length averages each kind of bond's median. The formation energy is from the elements' crystals and molecules, whose runs had their own cutoff and k-meshes, with no correction. The electrons' responses are plain r²SCAN's. The spectrum is of independent electrons on a finer mesh, with the empty bands raised by HSE06's shift. Tauc's line is fitted where α is 30,000 to 200,000 per cm, and no gap is given where it ends well below the cells' lowest transitions. The index is at 633 nm, from ε∞ in a finite field, with that spectrum's dispersion.", "check_against_measurements": {"summary": "Against measurements on dense films and bulk glasses of oxides and oxynitrides, this method's mean error, and its root-mean-square error in a change, were: density 1% low and 5% (45 cases); Young's modulus 18% low and 21% (29 cases); index 1% high and 3% (34 cases); dielectric constant κ 3% low and 37% (76 cases); Tauc gap 13% low and 23% (31 cases, and 1 with no value). Over amorphous materials of all sorts, they were 1% high and 2% for 50 bond lengths, and 1% high and 13% for 53 coordination numbers. No formation energy or thermal conductivity was compared.", "properties": {"density": {"bar": "met", "least_change_taken_as_resolved": "12%"}, "Young's modulus": {"bar": "missed, with an error in a change of 21% (23% among films), against a bar of 11% and 64% for predicting no change", "least_change_taken_as_resolved": "26%"}, "refractive index": {"bar": "missed, with an error in a change of 4.1% among films, against a bar of 3.5% and 19% for predicting no change", "least_change_taken_as_resolved": "7%"}, "dielectric constant κ": {"bar": "missed, with an error in a change of 37% (45% among films), against a bar of 15% and 90% for predicting no change", "least_change_taken_as_resolved": "57%"}, "Tauc gap": {"bar": "missed, with an error in a change of 23%, against a bar of 9% and 39% for predicting no change", "least_change_taken_as_resolved": "26%"}, "mean bond length": {"bar": "missed, with an error in a change of 2.7% among films, against a bar of 2% and 22% for predicting no change", "least_change_taken_as_resolved": "4%"}, "mean coordination number": {"bar": "missed, with an error in a change of 13% (15% among films), against a bar of 10% and 69% for predicting no change", "least_change_taken_as_resolved": "17%"}}}, "atoms_in_the_cell": {"La": 21, "N": 11, "O": 51, "Si": 18}, "density_g_per_cm3": 4.916, "youngs_modulus_gpa": 86.591, "mean_coordination": 5.667, "mean_bond_length_angstrom": 2.247, "formation_energy_ev_per_atom": -3.082, "static_dielectric_constant": 16.345, "refractive_index": 1.943, "tauc_gap_ev": 3.947, "bulk_modulus_gpa": 84.245, "shear_modulus_gpa": 32.585, "electronic_dielectric_constant": 3.665, "hse06_gap_between_levels_at_gamma_ev": 3.709, "failures": [], "structure_from_the_learned_potential": {"cubic_cell_side_angstrom": 11.438, "positions_angstrom": {"La": [[7.88, 3.358, 0.067], [0.417, 8.52, 7.945], [10.922, 0.5, 10.782], [6.759, 6.681, 9.063], [5.852, 2.919, 7.86], [10.143, 11.346, 3.892], [8.785, 3.783, 4.454], [4.373, 8.414, 4.066], [2.341, 2.343, 8.676], [0.111, 6.256, 3.977], [3.102, 5.61, 7.692], [6.797, 7.785, 1.12], [3.919, 0.161, 6.173], [3.072, 0.756, 2.325], [1.833, 3.013, 4.96], [0.199, 8.772, 0.995], [0.875, 4.707, 0.648], [8.392, 7.949, 5.836], [6.417, 11.088, 9.83], [5.173, 4.299, 2.555], [8.95, 0.965, 7.742]], "N": [[5.384, 6.054, 10.923], [9.165, 6.328, 4.232], [3.412, 7.976, 11.345], [7.436, 5.671, 1.919], [3.299, 4.964, 0.528], [4.054, 3.879, 9.32], [0.553, 4.031, 2.959], [10.306, 4.596, 8.221], [6.571, 5.339, 4.58], [0.535, 10.059, 5.845], [1.824, 6.957, 9.147]], "O": [[9.46, 8.515, 7.998], [0.898, 1.326, 3.462], [9.867, 10.506, 1.285], [5.518, 3.412, 0.247], [7.245, 10.194, 0.492], [2.516, 9.542, 9.33], [2.727, 10.561, 4.159], [10.896, 4.26, 5.526], [8.379, 10.554, 5.568], [9.933, 2.152, 3.082], [4.603, 6.783, 2.07], [7.699, 4.485, 9.174], [0.301, 2.074, 1.018], [6.535, 0.491, 6.98], [1.377, 4.106, 7.187], [1.68, 1.021, 6.59], [3.486, 2.707, 3.456], [1.962, 8.074, 4.39], [5.722, 10.387, 4.975], [5.519, 5.217, 7.241], [8.612, 1.073, 0.254], [7.915, 0.119, 2.62], [3.871, 2.463, 6.672], [10.567, 1.022, 5.962], [3.985, 6.026, 5.291], [8.187, 8.102, 10.326], [5.335, 0.862, 2.505], [2.149, 10.082, 1.128], [7.011, 7.871, 3.562], [7.084, 1.695, 9.401], [3.84, 9.232, 6.592], [10.735, 9.149, 10.191], [4.144, 10.606, 11.056], [10.028, 4.366, 11.001], [5.855, 7.532, 6.313], [0.798, 3.563, 9.905], [10.023, 2.212, 9.459], [0.289, 6.461, 6.617], [7.045, 1.263, 4.642], [7.172, 2.777, 2.567], [3.996, 0.265, 8.716], [0.232, 9.647, 3.249], [4.367, 7.693, 8.643], [8.263, 6.036, 7.18], [8.739, 10.641, 9.433], [6.271, 9.282, 8.127], [11.282, 11.286, 8.176], [0.335, 6.738, 1.708], [4.63, 9.445, 1.939], [1.919, 0.533, 10.321], [8.254, 3.325, 6.866]], "Si": [[2.996, 7.967, 9.667], [5.049, 8.585, 7.38], [8.635, 4.604, 7.828], [11.389, 4.898, 6.933], [3.593, 9.469, 0.744], [3.081, 10.992, 9.841], [4.074, 6.481, 0.551], [8.376, 11.154, 1.09], [9.23, 9.075, 9.523], [1.383, 9.592, 4.431], [6.928, 11.283, 5.527], [5.534, 5.886, 5.762], [6.777, 1.27, 3.003], [4.545, 4.435, 10.83], [0.029, 2.468, 2.584], [7.602, 6.291, 3.479], [10.65, 3.72, 9.658], [0.33, 0.112, 6.641]]}}, "structure_relaxed_by_dft": {"cubic_cell_side_angstrom": 11.405, "positions_angstrom": {"La": [[7.812, 3.222, 11.393], [0.474, 8.536, 7.845], [10.925, 0.587, 10.743], [6.679, 6.626, 9.064], [5.818, 2.875, 7.884], [10.131, 11.269, 3.883], [8.785, 3.765, 4.4], [4.398, 8.446, 3.963], [2.301, 2.282, 8.616], [0.064, 6.324, 3.975], [3.087, 5.564, 7.758], [6.801, 7.744, 1.099], [3.905, 0.192, 6.054], [2.959, 0.889, 2.206], [2.011, 3.216, 4.936], [0.308, 8.806, 0.944], [0.81, 4.727, 0.654], [8.17, 8.0, 5.886], [6.431, 10.948, 9.679], [5.185, 4.301, 2.571], [8.975, 1.024, 7.685]], "N": [[5.336, 6.013, 10.931], [9.109, 6.413, 4.269], [3.371, 7.94, 11.348], [7.445, 5.667, 1.945], [3.234, 4.929, 0.538], [3.997, 3.842, 9.301], [0.477, 4.092, 2.946], [10.25, 4.587, 8.199], [6.527, 5.322, 4.557], [0.591, 10.132, 5.814], [1.786, 6.934, 9.143]], "O": [[9.512, 8.544, 7.885], [0.975, 1.412, 3.548], [9.877, 10.43, 1.299], [5.451, 3.356, 0.261], [7.276, 10.162, 0.407], [2.443, 9.528, 9.371], [2.788, 10.538, 4.092], [10.843, 4.301, 5.515], [8.42, 10.517, 5.591], [9.924, 2.102, 3.09], [4.523, 6.734, 2.118], [7.648, 4.436, 9.14], [0.393, 2.021, 1.092], [6.579, 0.444, 7.045], [1.354, 4.099, 7.221], [1.71, 1.164, 6.46], [3.523, 2.777, 3.366], [1.994, 8.064, 4.438], [5.773, 10.238, 5.069], [5.512, 5.186, 7.245], [8.693, 1.06, 0.3], [7.871, 0.059, 2.615], [3.913, 2.471, 6.63], [10.517, 1.06, 5.919], [3.83, 5.477, 5.254], [8.145, 8.127, 10.171], [5.237, 0.752, 2.614], [2.311, 10.077, 1.22], [6.92, 7.867, 3.556], [6.959, 1.656, 9.504], [3.723, 9.307, 6.658], [10.737, 9.159, 10.123], [4.232, 10.509, 10.955], [9.964, 4.403, 10.99], [5.462, 7.412, 6.128], [0.706, 3.39, 9.907], [9.803, 2.256, 9.505], [0.334, 6.465, 6.611], [6.997, 1.198, 4.668], [7.119, 2.687, 2.561], [3.961, 0.249, 8.639], [0.294, 9.627, 3.227], [4.329, 7.728, 8.663], [8.185, 6.063, 7.205], [8.766, 10.653, 9.309], [6.344, 9.048, 7.881], [11.388, 0.08, 8.168], [0.33, 6.783, 1.675], [4.847, 9.32, 1.826], [2.01, 0.566, 10.412], [8.203, 3.34, 6.808]], "Si": [[2.94, 7.951, 9.682], [4.941, 8.523, 7.293], [8.58, 4.61, 7.791], [11.348, 4.909, 6.931], [3.706, 9.431, 0.733], [3.103, 10.961, 9.821], [4.014, 6.439, 0.588], [8.388, 11.09, 1.087], [9.248, 9.078, 9.417], [1.439, 9.6, 4.423], [6.947, 11.205, 5.579], [5.384, 5.709, 5.704], [6.707, 1.189, 3.024], [4.481, 4.392, 10.825], [0.056, 2.481, 2.644], [7.565, 6.304, 3.502], [10.548, 3.718, 9.646], [0.381, 0.228, 6.578]]}}, "run_times": ["melt and quench on the learned potential PET-MAD-S 1.6 (with VASP's single points, to correct its pressure), 6 runs (96 to 101 atoms): 4,103 to 12,357 s each on 4 vCPUs (AMD EPYC, Intel Xeon).", "r²SCAN+rVV10 relaxation in VASP, 6 runs (96 to 101 atoms): 315 to 2,184 s each on 16 vCPUs (AMD EPYC, Intel Xeon).", "r²SCAN response to a field in VASP, 4 runs (96 to 101 atoms): 2,223 to 3,760 s each on 16 vCPUs (AMD EPYC).", "r²SCAN+rVV10 force constants in VASP, 4 runs (96 to 101 atoms): 506 to 1,362 s each on 16 vCPUs (AMD EPYC, Intel Xeon).", "r²SCAN+rVV10 elastic constants in VASP, 6 runs (96 to 101 atoms): 911 to 1,665 s each on 16 vCPUs (AMD EPYC, Intel Xeon).", "HSE06 levels in VASP, 4 runs (96 to 101 atoms): 302 to 423 s each on 16 vCPUs (AMD EPYC, Intel Xeon).", "r²SCAN optical spectrum in VASP, 4 runs (96 to 101 atoms): 586 to 985 s each on 16 vCPUs (AMD EPYC, Intel Xeon)."]}